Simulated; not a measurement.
{"formula": "Ti2Pd2Pt", "space_group": "Cmcm", "property": "orbital make-up of the electronic states", "method": {"name": "r²SCAN, with Löwdin's projections of the states", "program": "our DFT code", "known_error": "In our tests on 61 crystals, our DFT code and VASP agreed within 0.05 eV on a centre and 1 point on a share nine times in ten, but another choice of orbitals often changes a share by 10 to 60% of itself, and typically moves a centre by 0.1 eV, or by 0.3 for an early metal's d and 0.7 for a metal's p."}, "notes": ["Our DFT code projects the states on free atoms' orbitals, made orthogonal by Löwdin's method, and our own script averages over energy, so counts and shares are approximate.", "A shell's centre is the mean energy of the middle 80% of its filled states, over all its element's atoms, and its marks are the means around their 10% and 90% points. Its count includes its share of the bonds, so a formally empty shell has one too.", "Energies are from the Fermi level, and states are counted down to −12 eV, or −17 for Ti 3d. A shell may have gaps between its marks, so its centre is a mean and needn't be a level. Weight in a distant band can pull a mark far out, and the centre too.", "Densities of states are of both spins, and are converged to about 5%, except beside narrow peaks and in dips. Those at the Fermi level are averaged over about 0.1 eV, so beside a steep edge they take in its tail.", "The rest of the states lies in shells that aren't named, such as most elements' outer s, or in no orbital, as between the atoms. Most metals' empty p shells aren't projected on, so their neighbours' counts and shares take in part of that weight.", "These states are calculated without spin–orbit coupling, which would split Pt 5d."], "structure": {"cell": {"a": 14.222, "b": 4.721, "c": 4.577}, "sites": [["Ti", "8g", 0.1066, 0.2249, 0.25], ["Pd", "8g", 0.1958, 0.7124, 0.25], ["Pt", "4c", 0, 0.6965, 0.25]], "relaxed_in": "r²SCAN", "starting_structure": "a calculated one, made by putting other elements into a structure from the Materials Project or the Crystallography Open Database and relaxing it with the learned potential PET-OMat"}, "values": {"filled_shells": {"Ti 3d": {"electrons_per_atom": 2.8, "centre_eV": -2.42, "lower_mark_eV": -5.3, "upper_mark_eV": -0.3}, "Pd 4d": {"electrons_per_atom": 9.2, "centre_eV": -3.63, "lower_mark_eV": -5.3, "upper_mark_eV": -1.9}, "Pt 5d": {"electrons_per_atom": 8.9, "centre_eV": -4.07, "lower_mark_eV": -5.6, "upper_mark_eV": -2.1}}, "states_at_the_fermi_level_per_eV_per_atom": 0.6, "mean_states_per_eV_per_atom_in_ranges_from_the_fermi_level": {"−1.5 to 0 eV": 0.6, "−0.3 to 0 eV": 0.61, "0 to 0.3 eV": 0.63, "0 to 1.5 eV": 1.13}, "shares_at_the_fermi_level_percent": {"Ti 3d": 59, "Pd 4d": 10, "Pt 5d": 9, "the rest": 22}, "states_at_the_fermi_level_per_eV_per_atom_of_its_element": {"Ti 3d": 0.89, "Pd 4d": 0.15, "Pt 5d": 0.26}}, "ground_state": {"method": "r²SCAN", "program": "our DFT code", "energy_above_hull_meV_per_atom": 2, "magnetic_order": "none"}, "notes_on_the_results": {"notes": ["Within 1.5 eV of the Fermi level the density of states, per eV and atom and averaged over about 0.1 eV, is highest (1.44) at +1.30 eV. Within 1.5 eV of the Fermi level it is lowest (0.46) at −1.20 eV."]}, "run_times": {"this_property": ["Our DFT code, r²SCAN single point with density of states (10 atoms, 8×8×8 k-mesh, 3,150-point k-mesh for the density of states): 38 s on 16 vCPUs (AMD EPYC)."]}}